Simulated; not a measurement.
{"formula": "RuIn3", "space_group": "P4_2/mnm", "property": "relaxed structure and ground state", "method": {"name": "r²SCAN", "program": "ABINIT 10.8.3", "in_general": "The crystal is relaxed with density functional theory in ABINIT, a plane-wave PAW code, using r²SCAN, a meta-GGA functional, with spin. DFT starts from a learned potential's guess (PET-MAD or PET-OMat) where that lies near the starting structure, and from the starting structure too where the guess goes far. A few collinear magnetic orders are tried wherever a moment survives, and the relaxation keeps the starting symmetry unless such an order lowers it. All this is at 0 K, for perfectly ordered crystals, without zero-point energy, spin–orbit coupling, a Hubbard U or long-range dispersion forces. ABINIT's PAW files are the JTH set, which was made with PBE."}, "values": {"volume_Å3_per_atom": 22.52, "density_g_per_cm3": 8.21, "formation_energy_eV_per_atom": -0.244, "band_gap_eV": 0.37, "least_direct_gap_eV": 0.76, "magnetic_order": "none"}, "structure": {"cell": {"a": 7.025, "c": 7.303}, "sites": [["Ru", "4f", 0.1558, 0.1558, 0], ["In", "4c", 0, 0.5, 0], ["In", "8j", 0.3446, 0.3446, 0.2635]], "relaxed_in": "r²SCAN", "starting_structure": "a calculated one from the Materials Project", "before_relaxation": {"space_group": "P4_2/mnm", "cell": {"a": 7.029, "c": 7.314}, "sites": [["Ru", "4f", 0.1559, 0.1559, 0], ["In", "4c", 0, 0.5, 0], ["In", "8j", 0.3447, 0.3447, 0.2635]]}}, "notes_on_the_results": {"notes": ["Relaxed RuIn₃: space group P4_2/mnm, 16 atoms in the primitive cell, 22.52 Å³ per atom, 8.21 g/cm³", "Neighbours: Ru has 8 In (2 at 2.65, 2 at 2.69 and 4 at 2.79 Å) and 1 Ru at 3.10 Å. In1 has 2 Ru at 2.65 Å (180° apart) and 8 In (4 at 3.17 and 4 at 3.28 Å). In2 has 3 Ru (1 at 2.69 and 2 at 2.79 Å) and 6 In at 3.09 to 3.45 Å.", "Formation energy: −0.244 eV per atom, from hcp Ru (space group P6_3/mmc) and fcc In (space group Fm-3m).", "Magnetism: no moments survive from a start with parallel spins.", "Band gap (r²SCAN): 0.37 eV, indirect, from a point near k = (0.46, 0.42, 0.5) to a point near k = (0, 0, 0.4). The least direct gap is 0.76 eV, at a point near k = (0.4, 0.4, 0). Here k is in the reciprocal axes of the conventional cell."]}, "run_times": {"this_calculation": ["ABINIT, r²SCAN single point, 3 runs (16 atoms): from 5.1 min (54 k-points) to 12 min (3×3×3 k-mesh, spin-polarised, light settings) on 16 vCPUs, summing to 25 min.", "The learned potential PET-OMat, finite-difference Hessian to precondition DFT's relaxation (16 atoms): 11 s on 4 vCPUs (AMD EPYC).", "ABINIT, r²SCAN relaxation (16 atoms, 36 k-points, 2 steps): 11 min on 16 vCPUs (AMD EPYC).", "ABINIT, r²SCAN single point with band energies (16 atoms, 54 k-points, bands at 113 k-points): 15 min on 16 vCPUs (Intel Xeon).", "Together these used 14 vCPU-hours."]}}